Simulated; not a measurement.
{"formula": "SrCrO4", "space_group": "P2_1/c", "property": "elastic stiffness", "method": {"name": "r²SCAN, from the stresses under strains of about 1% with the atoms relaxed, at 0 K", "program": "dft", "known_error": "In our tests of r²SCAN on semiconductors and insulators without moments, the bulk modulus was typically 6% from the measured one (167 crystals), and the shear modulus 4%, mostly too high (57)."}, "notes": ["The constants are the independent ones, in Voigt's notation, with x along a and y in the plane of a and b.", "The first three moduli are a polycrystal's, as Hill's means of Reuss's and Voigt's bounds, and they give the sound speeds and the Debye temperature. The hydrostatic bulk modulus is a single crystal's, in the limit of zero pressure. The minimum conductivity is Cahill's estimate of what vibrations alone would carry in the same solid fully disordered, at high temperature, and isn't the crystal's.", "An elastically stable crystal can still have unstable vibrations.", "The remaining notes are on the crystal's structure and ground state.", "In a chromate or an alkali metal's vanadate, the gap in r²SCAN can be too wide, as four were by 15 to 23% in our tests."], "structure": {"cell": {"a": 6.734, "b": 7.392, "c": 8.595, "beta": 126.57}, "sites": [["Sr", "4e", 0.1709, 0.1578, 0.2731], ["Cr", "4e", 0.3119, 0.6652, 0.1971], ["O", "4e", 0.1199, 0.6618, 0.6197], ["O", "4e", 0.2003, 0.5046, 0.2568], ["O", "4e", 0.33, 0.6019, 0.0238], ["O", "4e", 0.4071, 0.2202, 0.1217]], "relaxed_in": "r²SCAN", "starting_structure": "a measured one from the Crystallography Open Database"}, "values": {"bulk_modulus_GPa": 61.4, "shear_modulus_GPa": 28.7, "young_modulus_GPa": 74.4, "poisson_ratio": 0.3, "elastically_stable": true, "elastic_constants_GPa": {"C11": 132, "C12": 29.5, "C13": 33.0, "C22": 125, "C23": 36.6, "C33": 103, "C44": 27.2, "C55": 19.4, "C66": 23.0, "C15": 0.3, "C25": -9.0, "C35": -4.9, "C46": -8.8}, "density_g_per_cm3": 3.94, "hydrostatic_bulk_modulus_GPa": 60.6, "bulk_modulus_bounds_GPa": [60.6, 62.1], "shear_modulus_bounds_GPa": [25.9, 31.4], "universal_anisotropy_index": 1.1, "bulk_over_shear_modulus": 2.14, "young_moduli_along_x_y_z_GPa": [118, 107, 87.7], "linear_compressibilities_along_x_y_z_per_TPa": [4.79, 5.24, 6.47], "longitudinal_sound_speed_km_per_s": 5.03, "transverse_sound_speed_km_per_s": 2.7, "mean_sound_speed_km_per_s": 3.01, "debye_temperature_K": 369, "minimum_lattice_thermal_conductivity_W_per_m_K": 0.98}, "measured": ["Measured: density 3.9 g/cm³ (monoclinic, 288 K).", "Measured: density 3.895 g/cm³ (monoclinic, 288 K)."], "ground_state": {"method": "r²SCAN", "program": "dft", "energy_above_hull_meV_per_atom": 0, "magnetic_order": "none"}, "run_times": {"this_property": ["r²SCAN relaxation in a fixed cell for the elastic constants, 9 runs (24 atoms, 60 k-points): from 13 s (4 steps) to 36 s (5 steps) on 16 vCPUs, summing to 3.4 min."]}}